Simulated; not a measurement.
{"formula": "Ca3SiO", "space_group": "Imma", "property": "point defect", "of": {"defect": "Cl on O's site"}, "method": {"name": "HSE06 supercell at one k-point, with the atoms held where r²SCAN left them after a search in PBEsol, and corrected for its size", "program": "VASP 6.6.1, with our DFT code for the band gap and the permittivities, and pydefect 0.10.1 for the correction", "known_error": "Twenty donors' levels were 0.13 eV from measured ones on average, but the eight deeper than 0.1 eV were 0.3 off and the worst 1.2."}, "notes": ["Only the nearest neighbours are listed, so longer bonds may be left out.", "A shallow level's depth isn't the hybrid's own, since the model takes its mass and permittivity from the study in r²SCAN.", "The remaining notes are on the crystal's structure and ground state.", "A measured crystal that otherwise matches it is reported with a distortion to a lower symmetry, which the calculated one lacks."], "caution": "Some of these results are doubtful; see the notes after them.", "structure": {"cell": {"a": 6.636, "b": 9.387, "c": 6.659}, "sites": [["Ca", "4e", 0, 0.25, 0.0361], ["Ca", "8g", 0.25, 0.5184, 0.25], ["Si", "4e", 0, 0.25, 0.501], ["O", "4a", 0, 0, 0]], "relaxed_in": "r²SCAN", "starting_structure": "a calculated one from the Materials Project"}, "values": {"host_band_gap_eV": 0.59, "stable_charges": [1, 0], "transition_levels": [{"charges": "+1/0", "above_valence_band_eV": 0.59, "below_conduction_band_eV": 0.0, "kind": "shallow donor"}]}, "ground_state": {"method": "r²SCAN", "program": "our DFT code", "energy_above_hull_meV_per_atom": 0, "magnetic_order": "none"}, "notes_on_the_results": {"notes": ["Charges from +1 to −1 were calculated, in a supercell of 60 atoms whose images lie 11.5 Å apart. There, at one mean-value k-point, away from Γ, VASP relaxed seven defect structures with PBEsol, and then, with r²SCAN, the best at each charge that the defect held. A relaxation stops, often at its first step in the second functional, once it is predicted to gain under 4 meV more in the first or 8 meV in the second, and that gain is counted. One that runs out of steps may have up to 50 meV left. The size correction (after Kumagai and Oba) uses a static permittivity of 28 to 32 by axis, from our DFT code's perturbation theory with r²SCAN. That functional gives this crystal a direct gap of only 0.30 eV, so the permittivity is a rough one, from a coarse k-mesh that avoids the points of high symmetry.", "VASP then ran HSE06 on two of the defect's structures and on the perfect cell, with the atoms held. Those are the states that were stable in r²SCAN or might become so, and the hybrid hasn't tested any other charge. The valence-band top is the perfect cell's highest level, moved by r²SCAN's step from its k-point to the true top, and the gap of 0.6 eV is HSE06's by our DFT code.", "As the Fermi level rises through the gap, the defect's charge goes from +1 to 0. (+1/0) is shallow: no deeper state of its electron was found, and a hydrogen-like model with a calculated band mass of 0.17 free-electron masses binds it by under 0.01 eV. No negative state was found to be stable in the gap.", "Counting from the valence-band top, the study from r²SCAN's energies, in the same gap, has (+1/0) shallow, under 0.01 eV from the conduction-band bottom by a hydrogen-like model.", "At a charge of +1, it has 6 Ca at 2.58 Å, where O had 6 Ca at 2.36 Å.", "In HSE06 some of the charge is in a band at a charge of 0, so that state is left out.", "At a charge of −1 the extra electrons spread widely from each of the search's usual starting structures that settled in PBEsol, whose conduction band lies too low. So three distorted starting structures were relaxed again at a k-point where that band lies 0.37 eV higher. None gave a settled structure with those electrons localised in the gap. A DX centre isn't ruled out.", "These further numbers aren't settled. A state at a charge of 0 isn't counted, since some of the charge is in a band. If it is counted, then by HSE06's own states, at +1 and 0, (+1/0) lies 0.29 eV inside the conduction band. The energy of so spread an electron depends on the cell. At its one k-point, the perfect crystal's lowest empty level lies 0.50 eV above the conduction-band bottom, and the electron gains up to 0.11 eV by exchange with itself.", "The remaining notes are on the crystal's structure and ground state.", "In r²SCAN, a gap as narrow as this crystal's is often half the real one, or less."]}, "run_times": {"this_property": ["Our DFT code, r²SCAN single point (10 atoms, 48 k-points): 4 s on 4 vCPUs (AMD EPYC).", "Our DFT code, HSE06 single point (10 atoms, 4×4×4 k-mesh): 19 s on 16 vCPUs (AMD EPYC).", "Our DFT code, r²SCAN single point with band energies (10 atoms, 108 k-points, bands at 4 k-points): 10 s on 4 vCPUs (AMD EPYC).", "Our DFT code, r²SCAN DFPT permittivity and Born charges with their ground state (10 atoms, 48 k-points): 64 s on 16 vCPUs (AMD EPYC).", "Our DFT code, r²SCAN DFPT Γ-point phonons with their ground state (10 atoms, 48 k-points): 5.3 min on 16 vCPUs (AMD EPYC).", "pydefect, finite-size charge corrections, 7 runs: 1 to 2 s each on 4 vCPUs (AMD EPYC), summing to 12 s.", "Its runs, timed or not, include those on the perfect crystal, and the semilocal search for the defect's structures."]}}